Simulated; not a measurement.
{"formula": "CsGdSe2", "space_group": "R-3m", "property": "magnetic ground state among collinear orders", "method": {"name": "r²SCAN+rVV10", "program": "dft", "known_error": "On compounds whose moments are Gd's in our tests, it told rightly whether a magnet has a net moment or is an antiferromagnet in 74 of 88, and gave a net moment to 14 of the 68 antiferromagnets. Its competing phases and elements may have used any of our builds. Put on one zero, their energies agreed within 0.13 meV per atom in nine of ten, but about one magnetic run in fifty ended in another state."}, "notes": ["The moments are spins alone, and a site's is that within a sphere whose radius is about 0.4 of its atom's shortest bond.", "The gap in r²SCAN+rVV10 is typically 20 to 30% too narrow, by our tests.", "The nearest spins form triangles, whose three spins can't all be opposed. So a non-collinear order, which this search leaves out, may be lower."], "caution": "Some of these results are doubtful; see the notes after them.", "values": {"magnetic_order": "antiferromagnetic", "kind_of_order_is_decided_in_this_method": true, "net_moment_μB_per_formula_unit": 0.0, "site_moments_μB": {"Gd": [6.99, -6.99]}, "list_of_orders": [{"order": "spins opposed in 2/3 of the Gd–Gd pairs at 4.26 Å, 1/3 at 7.37 Å and 1/3 at 8.67 Å", "energy_meV_per_magnetic_atom": -1.9}, {"order": "the ground state's order (spins opposed in 2/3 of the Gd–Gd pairs at 4.26 Å, 2/3 at 7.37 Å and 1/3 at 8.67 Å)", "energy_meV_per_magnetic_atom": -1.9}, {"order": "spins opposed in 2/3 of the Gd–Gd pairs at 4.26 Å, 2/3 at 7.37 Å and 2/3 at 8.67 Å", "energy_meV_per_magnetic_atom": -1.8}, {"order": "spins opposed in none of the Gd–Gd pairs at 4.26 Å, none at 7.37 Å and all at 8.67 Å", "energy_meV_per_magnetic_atom": -0.1}, {"order": "parallel spins", "energy_meV_per_magnetic_atom": 0}]}, "structure": {"cell": {"a": 4.256, "c": 24.956}, "sites": [["Cs", "3a", 0, 0, 0], ["Gd", "3b", 0, 0, 0.5], ["Se", "6c", 0, 0, 0.2294]], "relaxed_in": "r²SCAN+rVV10", "starting_structure": "a calculated one from the Alexandria database"}, "ground_state": {"method": "r²SCAN+rVV10", "program": "dft", "energy_above_hull_meV_per_atom": 0}, "notes_on_the_results": {"notes": ["By their coarse meshes of k-points, the list's energies can be several meV off.", "Spins are opposed in 2/3 of the Gd–Gd pairs at 4.26 Å. The spins form alternating (101) layers, 3.6 Å apart.", "This is the lowest state found from five collinear starts. The list's distances and energies, per Gd, are from rougher runs with fewer k-points, on the structure relaxed from parallel spins. With the full k-points, and relaxed only where that promised a gain, this state lies 1.8 meV per Gd below parallel spins. Relaxing this order promised next to no gain, so its structure is the one to which the parallel start relaxed."]}}